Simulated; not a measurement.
{"formula": "CaAg9Bi2", "space_group": "R-3m", "property": "relaxed structure and formation energy", "method": {"name": "r²SCAN", "program": "dft", "known_error": "On alloys and other crystals with few anions or none in our tests, it missed measured formation enthalpies by 0.05 eV per atom and volumes by 1.5% on average. Its competing phases and elements may have used any of our builds. Put on one zero, their energies agreed within 0.13 meV per atom in nine of ten, but about one magnetic run in fifty ended in another state."}, "notes": ["The values with spin–orbit coupling rest on a further run, with no atom moved. All the others leave it out.", "The hull is built from a list of measured and predicted phases of these elements, in the same method. Most of those were relaxed by a learned potential and then loosely by DFT, which in a few left the potential's cell as it was.", "In our tests the cohesive energies of 22 transition metals missed by 0.4 eV per atom on average, and a compound carries its elements' errors in proportion.", "Without spin–orbit coupling, which lowers free atoms of Tl, Pb, Bi and Po, the cohesive energy is too high.", "The states at the Fermi level are averaged over about 0.1 eV.", "A label such as Ag1 counts that element's sites, in the structure's order.", "The formation energy is relative to fcc Ca, fcc Ag and rhombohedral Bi.", "Our list of phases has no other structure of this formula, so none was compared."], "values": {"formation_energy_eV_per_atom": -0.053, "energy_above_hull_meV_per_atom": 110, "cohesive_energy_eV_per_atom": 2.76, "band_gap_eV": 0.0, "states_at_fermi_level_per_eV_per_atom": 0.32, "unenhanced_sommerfeld_coefficient_mJ_per_K2_per_mol_of_atoms": 0.76, "density_g_per_cm3": 9.36, "volume_Å3_per_atom": 21.13, "magnetic_order": "none", "formation_energy_with_spin_orbit_eV_per_atom": -0.046, "band_gap_with_spin_orbit_eV": 0.0, "states_at_fermi_level_with_spin_orbit_per_eV_per_atom": 0.44, "dimensions_of_bonding": 3, "is_polar": false, "nearest_neighbours_Å": {"Ag–Ag": 2.8, "Ag–Bi": 3.16, "Ca–Ag": 3.28}, "neighbours": {"Ca": "18 Ag (6 at 3.28 and 12 at 3.64 Å) and 2 Bi at 3.66 Å", "Ag1": "6 Ag at 2.80 Å and 6 Bi at 3.39 Å [distorted icosahedron]", "Ag2": "9 Ag (3 at 2.80, 3 at 2.82 and 3 at 3.28 Å) and 3 Ca at 3.28 Å", "Ag3": "7 Ag at 2.80 to 2.86 Å, 3 Bi (2 at 3.16 and 1 at 3.53 Å) and 2 Ca at 3.64 Å [distorted icosahedron]", "Bi": "12 Ag (6 at 3.16, 3 at 3.39 and 3 at 3.53 Å) and 1 Ca at 3.66 Å"}, "shortest_distances_of_other_pairs_Å": {"Bi–Bi": 3.72}, "lowest_mixture_of_other_formulas": [{"formula": "Ag", "share_of_atoms": 0.667}, {"formula": "CaAgBi", "space_group": "P6_3mc", "share_of_atoms": 0.25, "formation_energy_eV_per_atom": -0.652, "structure_is_from": "the Materials Project"}, {"formula": "Bi", "share_of_atoms": 0.083}], "energy_above_that_mixture_meV_per_atom": 110}, "structure": {"cell": {"a": 5.678, "c": 27.249}, "sites": [["Ca", "3a", 0, 0, 0], ["Ag", "3b", 0, 0, 0.5], ["Ag", "6c", 0, 0, 0.3333], ["Ag", "18h", 0.1652, 0.8348, 0.2495], ["Bi", "6c", 0, 0, 0.1345]], "relaxed_in": "r²SCAN", "before_relaxation": {"source": "a calculated one from the Alexandria database", "space_group": "R-3m", "cell": {"a": 5.715, "c": 27.584}, "sites": [["Ca", "3a", 0, 0, 0], ["Ag", "3b", 0, 0, 0.5], ["Ag", "6c", 0, 0, 0.3336], ["Ag", "18h", 0.165, 0.835, 0.2494], ["Bi", "6c", 0, 0, 0.1393]]}}, "notes_on_the_results": {"notes": ["DFT reaches this structure both by itself and after a learned potential has taken the relaxation's first steps. No distortion of lower symmetry was looked for, except any that an order of spins or orbitals brings, so the crystal may be unstable against one.", "No lower state came from starting with parallel or opposed spins."]}, "run_times": {"relaxation_and_ground_state": ["The learned potential PET-MAD, first guess at the structure, which DFT may not use (12 atoms): 13 s on 4 vCPUs (AMD EPYC).", "r²SCAN single point, 9 runs (12 atoms): from 14 s (32 k-points, spin-polarised) to 42 s (196 k-points, spin-polarised, light settings) on 4 vCPUs (Intel Xeon), summing to 3.7 min.", "r²SCAN single point, 4 runs (24 atoms, spin-polarised, light settings): from 13 s (98 k-points) to 38 s (100 k-points) on 16 vCPUs (Intel Xeon), summing to 96 s.", "r²SCAN relaxation, 2 runs (12 atoms, 196 k-points): 20 s (5 steps) and 26 s (6 steps) on 16 vCPUs (Intel Xeon).", "r²SCAN relaxation (12 atoms, 64 k-points, 6 steps): 22 s on 4 vCPUs (Intel Xeon).", "r²SCAN single point with band energies (12 atoms, 196 k-points, bands at 98 k-points): 29 s on 16 vCPUs (Intel Xeon).", "r²SCAN single point with density of states (12 atoms, 108 k-points, 864-point k-mesh for the density of states): 16 s on 16 vCPUs (Intel Xeon).", "r²SCAN+SOC single point with density of states (12 atoms, 108 k-points, 864-point k-mesh for the density of states): 76 s on 16 vCPUs (Intel Xeon).", "Together these used 87 vCPU-minutes."]}}